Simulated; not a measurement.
{"fragment": "SiH3", "formula": "SiH3", "covered_by": "(CH3)3CN*, 5 in the cell, or 3.0 a nm²", "face": "Mo(321)", "about": "Part of a network of reactions for the thermal atomic layer deposition of Mo on itself. The slab was cut from the crystal at rev-vdW-DF2's lattice (a = 3.149 Å), and is 8.2 Å thick, with its lowest 45% of atoms held. It has narrow (110) terraces, between close-packed steps. In rev-vdW-DF2's tests of this slab with Cl, CO and an adatom, a finer k-mesh than the energies' moved an energy of adsorption by up to 0.02 eV (0.9%), a wider cell (where the site was the same) by 0.010 eV (0.5%), and more held layers by 0.007 eV (0.4%), where the percentages are of those energies' mean size.", "method": "Plane-wave PAW DFT in our DFT code. rev-vdW-DF2 made the structures and vibrations, from starts that learned potentials proposed, and r²SCAN+rVV10, optB88-vdW and RPBE are single points on those structures. optB88-vdW is close kin to rev-vdW-DF2, so their agreement shows little. RPBE has no dispersion, so it binds large fragments too weakly, to the slab and to each other. A star marks what is adsorbed. Energies are electronic, with no zero-point energy unless they say so. PET-MAD ran with D3 dispersion. The slab is Mo99, with its lowest 45 atoms held, in a cell of 1.67 nm² by 25 Å, with a dipole correction. Its k-mesh is 2×2 shifted for structures and 2×2 shifted for energies, which are extrapolated from a Gaussian smearing of 0.2 eV. Each energy had a search for lower electronic states. rev-vdW-DF2's also tested for a magnet, and the other methods have spin only where it found one. In a bond or a structure the slab's atoms are marked (s) and the layer's (l), and z is from the slab's highest atom under the layer alone. Atoms count as bonded within 1.22 times the sum of their covalent radii plus 0.1 Å, and hollows of different stacking aren't told apart. Wavenumbers are with the slab held still, so by the reduced mass the stretch of a bond to one of its atoms is too low, by up to about half where that atom is much the lighter. The layer is held still too, so the stretch of a heavy atom's bond to one of its light atoms can be several times too low. The layer's copies are spectators, and whatever the equation names is added to them. Every structure has that same count, which stay whole on the slab but are arranged anew, and its energy is taken against the layer alone, as its own search arranged it, which needn't be the lowest way. What is added can squeeze the spectators into the rest of a small cell, which can cost more than on a wide face at this coverage. Only a metal atom that is added, bare or in a complex, may bond to spectators, and not if one of its ligands is their like. Any other bond to one counts as another species, and so as another step. Whether such a layer would form, or last at a process's temperature, isn't tested here.", "the_layer_alone_in_rev-vdW-DF2": {"copies_by_their_bonds": {"N to 3 Mo": 4, "N to 2 Mo": 1}}, "known_errors": ["Against 9 binding energies of H, O and small molecules on Ru, Rh and Ir, derived from measurements, the mean absolute error was 0.33 eV (29% of the mean size) in rev-vdW-DF2, 0.49 (43%) in r²SCAN+rVV10, 0.33 (29%) in optB88-vdW and 0.29 (25%) in RPBE. In rev-vdW-DF2, all of them were too strong. RPBE's error is mostly that of NH₃ and two alkanes, which it binds too weakly or not at all. In rev-vdW-DF2, 7 differences between them of over 0.2 eV (0.61 on average) were 25% off, and 100% had the right sign. So rev-vdW-DF2 missed our pass mark (0.2 eV and 25%, with differences under 50% off and 85% right in sign). Trends between faces are barely tested. No measured case had a halogen, a precursor or a large ligand, or was on Mo or a compound.", "That check is of clean faces. Among spectators only two values were checked, water's binding among O on Ru and CO's barrier to burning among O on Rh (with 0.44 of a layer, against the measured 0.5), and the mean absolute error was 0.18 eV (20% of the mean size) in rev-vdW-DF2, 0.33 (37%) in r²SCAN+rVV10, 0.18 (21%) in optB88-vdW and 0.27 (30%) in RPBE. These are too few for a pass.", "A lower arrangement may exist. A fragment that is no step's reactant has seldom had such a start.", "Of 161 random states and tops on covered faces, a search twice as long from another seed found one lower by over 0.1 eV for 29 (18%), by 1.12 eV at most, and only a higher one for 25. It found one for 1 of the 2 that had none.", "In 14 random cases with no spin in the narrower cells, VASP's r²SCAN+rVV10 gave the saddles' heights over their two ends within 0.008 eV of this program's on average (1.0% of their mean size), and 0.04 eV at worst."], "search": "The learned potential PET-MAD relaxed 65 starts, and then 32 changes to the lowest. Some were set aside, as it broke up (26 starts); it bonded to a spectator (1 start). Another learned potential relaxed the lowest again. DFT relaxed 3 of the proposed structures.", "reaction": "SiH4(g) → SiH3* + 0.5 H2(g)", "its_energy_eV": {"covered": {"rev-vdW-DF2": -2.59, "r²SCAN+rVV10": -2.88, "optB88-vdW": -2.4, "RPBE": -1.72, "range": "1.16 eV, 48% of their mean size (0.48 eV without RPBE)", "signs": "agree"}, "clean": {"rev-vdW-DF2": -2.44, "r²SCAN+rVV10": -2.74, "optB88-vdW": -2.24, "RPBE": -1.89}}, "rise_from_the_clean_face_eV": {"rev-vdW-DF2": -0.15, "r²SCAN+rVV10": -0.15, "optB88-vdW": -0.15, "RPBE": 0.17, "range": "0.32 eV, 206% of their mean size (0.00 eV without RPBE)", "signs": "differ, but only by RPBE's"}, "in_rev-vdW-DF2": {"bonded": "Si to 6 Mo; H to 1 Mo (×2)", "bonded_on_the_clean_face": "Si to 6 Mo; H to 1 Mo (×2)", "bonds_to_the_slab_Å": {"Si1–Mo(s)": [2.5, 2.61, 2.64, 2.99, 3.03, 3.13], "H2–Mo(s)": [1.86], "H4–Mo(s)": [1.83]}, "own_bonds_Å": {"Si1–H2": 1.71, "Si1–H3": 1.5, "Si1–H4": 1.75}, "bader_charge_e": -0.65, "bader_charges_e": {"Si1": 1.06, "H2": -0.55, "H3": -0.64, "H4": -0.52}, "work_function_eV": {"the_layer_alone": 3.45, "with_it": 3.5}, "wavenumbers_cm-1": "187 245 310 406 433 587 712 1071 1095 1436 1500 2070", "to_the_nearest_spectators_Å": ["H2–H(l) 2.07", "H2–H(l) 2.56", "H3–C(l) 2.64"], "structure_Å": "Si1 0.00 0.00 0.66; H2 0.32 1.66 0.90; H3 -0.67 -0.12 2.00; H4 1.39 -0.69 1.46; Mo(s) -0.52 -0.80 -1.66; Mo(s) 1.90 0.54 -1.58; Mo(s) -0.12 2.18 -0.82; Mo(s) -2.47 0.86 -0.87; Mo(s) 1.94 -1.61 -0.02; Mo(s) -0.33 -3.02 -0.09; H(l) 2.16 1.76 1.84; H(l) 0.47 3.02 3.07; C(l) -3.26 0.18 2.46"}, "notes": ["Some of the clean face's values are from a cell of another width."], "run_times": ["a search for a fragment's layers with the learned potential PET-MAD (225 atoms): 6,111 s on 16 vCPUs (AMD EPYC).", "anneals by molecular dynamics, and relaxations with a learned potential, and not DFT (169 atoms): 160 s on one shared H100.", "relaxations with a learned potential, and not DFT, 2 runs (169 to 173 atoms): 2 s each on one shared H100.", "rev-vdW-DF2 relaxation of a slab in our DFT code, 8 runs (169 to 173 atoms): 235 to 1,119 s each on 16 vCPUs (AMD EPYC, Intel Xeon).", "rev-vdW-DF2 single point on a slab in our DFT code, with a search for lower electronic states, 4 runs (169 to 173 atoms): 108 to 1,796 s each on 16 vCPUs (AMD EPYC, Intel Xeon).", "a search for a fragment's poses with the learned potential PET-MAD (103 atoms): 235 s on 16 vCPUs (Intel Xeon).", "a search for a fragment's poses among spectators with the learned potential PET-MAD (173 atoms): 1,098 s on 16 vCPUs (Intel Xeon).", "r²SCAN+rVV10 single point on a slab in our DFT code, with a search for lower electronic states, 2 runs (169 to 173 atoms): 496 to 1,247 s each on 16 vCPUs (Intel Xeon).", "optB88-vdW single point on a slab in our DFT code, with a search for lower electronic states, 2 runs (169 to 173 atoms): 71 to 104 s each on 16 vCPUs (AMD EPYC, Intel Xeon).", "RPBE single point on a slab in our DFT code, with a search for lower electronic states, 2 runs (169 to 173 atoms): 79 s each on 16 vCPUs (AMD EPYC).", "rev-vdW-DF2 force constants of an adsorbate by finite differences in our DFT code (173 atoms): 1,427 s on 16 vCPUs (Intel Xeon)."]}